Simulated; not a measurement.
{"material": "amorphous B₄₆Na₂₀Si₂₀Ge₁₄ oxide", "family": "silicate glasses and oxynitrides", "design": {"base": "B", "second": "Na", "second_percent": 20, "third": "Si", "third_percent": 20, "fourth": "Ge", "fourth_percent": 14, "nitrogen": 0}, "nominal_atomic_percent": {"B": 18.62, "Ge": 5.67, "Na": 8.1, "O": 59.51, "Si": 8.1}, "method": "One cell of this glass, which learned potentials quenched from the melt and DFT then relaxed. One cell's values scatter about the glass's. Springs kept the hot anions from pairing. So fast a quench leaves more disorder than a real glass has, and the composition may really crystallise or unmix. VASP then calculated the cells in r²SCAN+rVV10 at one k-point, without spin. A cell counts as relaxed if no force is over 0.15 eV/Å. A learned potential proposes how the ions follow a strain or a field, and directions in which it slides are pinned. That can leave one cell's modulus a fifth too high. The moduli are Voigt's averages, an upper bound. Neighbours are counted within 1.32 times the cation's usual distance to its three nearest anions, and their means are over the cations. The mean bond length averages each kind of bond's median. The formation energy is from the elements' crystals and molecules, whose runs had their own cutoff and k-meshes, with no correction. The electrons' responses are plain r²SCAN's. The spectrum is of independent electrons on a finer mesh, with the empty bands raised by HSE06's shift. Tauc's line is fitted where α is 30,000 to 100,000 per cm, and no gap is given where it ends well below the cells' lowest transitions. The index is at 633 nm, from ε∞ in a finite field, with that spectrum's dispersion.", "check_against_measurements": {"summary": "Against measurements on dense films and bulk glasses of oxides and oxynitrides, this method's mean error, and its root-mean-square error in a change, were: density 1% low and 5% (45 cases); Young's modulus 18% low and 21% (29 cases); index 1% high and 3% (34 cases); dielectric constant κ 3% low and 37% (76 cases); Tauc gap 13% low and 23% (31 cases, and 1 with no value). Over amorphous materials of all sorts, they were 1% high and 2% for 50 bond lengths, and 1% high and 13% for 53 coordination numbers. No formation energy or thermal conductivity was compared.", "properties": {"density": {"bar": "met", "least_change_taken_as_resolved": "12%"}, "Young's modulus": {"bar": "missed, with an error in a change of 21% (23% among films), against a bar of 11% and 64% for predicting no change", "least_change_taken_as_resolved": "26%"}, "refractive index": {"bar": "missed, with an error in a change of 4.1% among films, against a bar of 3.5% and 19% for predicting no change", "least_change_taken_as_resolved": "7%"}, "dielectric constant κ": {"bar": "missed, with an error in a change of 37% (45% among films), against a bar of 15% and 90% for predicting no change", "least_change_taken_as_resolved": "57%"}, "Tauc gap": {"bar": "missed, with an error in a change of 23%, against a bar of 9% and 39% for predicting no change", "least_change_taken_as_resolved": "26%"}, "mean bond length": {"bar": "missed, with an error in a change of 2.7% among films, against a bar of 2% and 22% for predicting no change", "least_change_taken_as_resolved": "4%"}, "mean coordination number": {"bar": "missed, with an error in a change of 13% (15% among films), against a bar of 10% and 69% for predicting no change", "least_change_taken_as_resolved": "17%"}}}, "atoms_in_the_cell": {"B": 18, "Ge": 6, "Na": 8, "O": 59, "Si": 8}, "density_g_per_cm3": 2.504, "youngs_modulus_gpa": 39.561, "mean_coordination": 3.95, "mean_bond_length_angstrom": 1.798, "formation_energy_ev_per_atom": -2.44, "static_dielectric_constant": 5.141, "refractive_index": 1.518, "tauc_gap_ev": 5.823, "bulk_modulus_gpa": 24.346, "shear_modulus_gpa": 16.093, "electronic_dielectric_constant": 2.273, "hse06_gap_between_levels_at_gamma_ev": 4.687, "failures": [], "structure_from_the_learned_potential": {"cubic_cell_side_angstrom": 10.956, "positions_angstrom": {"B": [[4.19, 6.224, 8.542], [0.946, 8.294, 6.683], [4.056, 5.424, 1.005], [3.291, 7.686, 10.574], [4.928, 0.066, 2.41], [8.395, 1.945, 1.616], [6.368, 2.933, 0.394], [1.106, 1.686, 0.105], [1.151, 4.879, 2.931], [9.954, 10.22, 3.41], [5.538, 4.778, 10.094], [8.094, 4.858, 4.429], [3.677, 1.028, 8.603], [8.322, 10.071, 5.531], [5.568, 7.934, 4.142], [10.145, 8.39, 8.675], [2.897, 6.614, 6.37], [5.915, 8.157, 6.58]], "Ge": [[0.53, 7.944, 2.479], [5.722, 10.188, 8.656], [2.994, 4.334, 4.954], [8.006, 7.345, 5.168], [0.648, 10.88, 5.575], [3.308, 7.046, 2.675]], "Na": [[5.972, 3.111, 3.38], [0.254, 2.102, 3.045], [10.439, 10.526, 0.649], [9.573, 3.213, 10.539], [3.962, 1.249, 5.475], [3.379, 2.429, 1.933], [2.338, 10.687, 2.94], [5.913, 4.428, 6.655]], "O": [[1.944, 3.954, 3.562], [10.819, 4.499, 2.657], [5.244, 9.758, 10.246], [1.866, 7.308, 6.904], [0.659, 0.886, 9.966], [4.728, 0.481, 7.899], [5.486, 8.77, 7.718], [7.35, 10.665, 4.755], [8.49, 10.56, 6.791], [0.97, 3.083, 10.815], [1.72, 0.95, 4.785], [8.842, 5.851, 5.166], [1.548, 6.13, 2.572], [4.502, 0.819, 3.395], [9.54, 5.834, 0.755], [2.846, 8.991, 10.625], [8.305, 4.957, 3.016], [4.425, 3.486, 5.09], [2.425, 4.303, 8.948], [7.726, 2.688, 0.641], [6.215, 3.613, 10.083], [2.922, 6.147, 5.057], [5.388, 2.605, 1.172], [4.143, 5.491, 2.439], [5.202, 8.333, 5.43], [6.825, 7.469, 3.871], [3.544, 7.092, 9.368], [8.901, 8.832, 5.237], [0.225, 7.973, 0.721], [9.508, 9.547, 9.086], [9.661, 1.635, 1.411], [3.355, 0.596, 9.862], [10.058, 7.055, 3.048], [6.186, 10.432, 2.304], [7.034, 7.383, 6.662], [10.813, 8.379, 7.503], [2.177, 8.393, 2.901], [8.794, 10.135, 2.698], [3.048, 4.493, 0.554], [3.415, 6.966, 0.776], [1.144, 9.178, 5.67], [2.98, 1.979, 7.902], [7.25, 10.873, 9.031], [3.936, 6.208, 7.175], [10.024, 7.277, 9.461], [1.524, 1.184, 1.233], [7.698, 1.567, 2.795], [7.283, 4.031, 4.984], [5.247, 5.425, 0.288], [4.0, 10.691, 1.381], [0.857, 5.669, 10.473], [4.662, 8.06, 3.164], [1.962, 3.97, 6.353], [10.063, 0.02, 4.583], [0.446, 0.237, 7.315], [0.111, 9.663, 2.874], [0.467, 2.782, 8.089], [9.416, 1.22, 8.684], [5.18, 5.329, 8.857]], "Si": [[1.987, 3.273, 7.78], [7.446, 0.007, 3.147], [9.621, 5.613, 2.388], [3.828, 10.282, 10.814], [10.631, 6.696, 10.836], [1.847, 4.399, 10.47], [0.079, 1.268, 8.495], [8.691, 10.763, 8.353]]}}, "structure_relaxed_by_dft": {"cubic_cell_side_angstrom": 10.955, "positions_angstrom": {"B": [[4.235, 6.252, 8.578], [0.944, 8.29, 6.678], [4.038, 5.512, 1.048], [3.293, 7.73, 10.581], [4.882, 0.097, 2.395], [8.412, 1.878, 1.63], [6.4, 2.926, 0.413], [1.099, 1.735, 0.117], [1.178, 4.95, 2.971], [9.9, 10.167, 3.381], [5.569, 4.81, 10.141], [8.135, 4.801, 4.285], [3.675, 0.908, 8.509], [8.17, 10.052, 5.612], [5.512, 8.016, 4.332], [10.061, 8.404, 8.606], [2.922, 6.646, 6.414], [6.041, 7.952, 6.732]], "Ge": [[0.525, 7.982, 2.375], [5.755, 10.104, 8.676], [3.053, 4.385, 4.968], [7.911, 7.216, 5.175], [0.595, 10.835, 5.569], [3.298, 7.156, 2.728]], "Na": [[5.968, 2.951, 3.406], [0.266, 2.162, 3.051], [10.446, 10.523, 0.613], [9.53, 3.202, 10.496], [3.892, 1.225, 5.461], [3.389, 2.517, 1.928], [2.289, 10.778, 2.901], [6.018, 4.544, 6.58]], "O": [[1.963, 4.016, 3.596], [10.866, 4.558, 2.625], [5.244, 9.731, 10.275], [1.882, 7.331, 6.944], [0.684, 0.906, 9.977], [4.608, 0.174, 7.79], [6.051, 8.571, 7.944], [7.25, 10.595, 4.745], [8.427, 10.747, 6.757], [0.929, 3.131, 10.814], [1.63, 0.956, 4.782], [8.898, 5.829, 4.994], [1.558, 6.23, 2.682], [4.474, 0.865, 3.381], [9.6, 5.785, 0.647], [2.825, 9.031, 10.6], [8.329, 4.923, 2.871], [4.472, 3.505, 5.087], [2.542, 4.183, 9.0], [7.75, 2.619, 0.653], [6.296, 3.67, 10.133], [2.959, 6.194, 5.097], [5.398, 2.596, 1.166], [4.152, 5.613, 2.489], [5.33, 8.433, 5.665], [6.703, 7.476, 3.914], [3.576, 7.125, 9.388], [8.653, 8.748, 5.545], [0.243, 7.964, 0.61], [9.375, 9.544, 8.993], [9.688, 1.58, 1.44], [3.399, 0.612, 9.815], [10.023, 7.099, 2.91], [6.114, 10.402, 2.299], [6.879, 6.866, 6.596], [10.803, 8.409, 7.481], [2.163, 8.519, 2.725], [8.716, 10.025, 2.716], [2.986, 4.583, 0.633], [3.436, 7.034, 0.801], [1.138, 9.142, 5.63], [3.06, 1.904, 7.79], [7.175, 0.079, 8.998], [3.98, 6.255, 7.21], [9.95, 7.286, 9.392], [1.537, 1.258, 1.247], [7.694, 1.484, 2.791], [7.354, 3.968, 4.874], [5.227, 5.433, 0.335], [3.958, 10.747, 1.359], [0.9, 5.704, 10.315], [4.49, 8.206, 3.485], [2.056, 4.012, 6.395], [9.997, 10.828, 4.602], [0.438, 0.187, 7.328], [0.061, 9.689, 2.773], [0.549, 2.737, 8.052], [9.438, 1.244, 8.711], [5.223, 5.361, 8.899]], "Si": [[2.077, 3.225, 7.775], [7.388, 10.888, 3.149], [9.643, 5.628, 2.287], [3.823, 10.308, 10.801], [10.644, 6.693, 10.716], [1.861, 4.412, 10.466], [0.101, 1.25, 8.493], [8.623, 10.844, 8.332]]}}, "run_times": ["melt and quench on the learned potential PET-MAD-S 1.6 (with VASP's single points, to correct its pressure), 6 runs (96 to 101 atoms): 6,578 to 14,777 s each on 4 vCPUs (AMD EPYC).", "r²SCAN+rVV10 relaxation in VASP, 6 runs (96 to 101 atoms): 758 to 1,376 s each on 16 vCPUs (AMD EPYC).", "r²SCAN response to a field in VASP, 4 runs (96 to 101 atoms): 1,434 to 2,473 s each on 16 vCPUs (AMD EPYC).", "r²SCAN+rVV10 force constants in VASP, 4 runs (96 to 101 atoms): 939 to 1,616 s each on 16 vCPUs (AMD EPYC).", "r²SCAN+rVV10 elastic constants in VASP, 6 runs (96 to 101 atoms): 1,551 to 2,439 s each on 16 vCPUs (AMD EPYC).", "HSE06 levels in VASP, 4 runs (96 to 101 atoms): 122 to 182 s each on 16 vCPUs (AMD EPYC).", "r²SCAN optical spectrum in VASP, 4 runs (96 to 101 atoms): 528 to 898 s each on 16 vCPUs (AMD EPYC, Intel Xeon).", "r²SCAN response to a field in VASP (again, by damped steps, as the Born charges had missed their sum rule), 3 runs (96 to 101 atoms): 1,917 to 3,921 s each on 16 vCPUs (AMD EPYC)."]}